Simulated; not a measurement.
{"material": "monolayer SnSe on 1T-TaSe₂", "family": "contacts to monolayer semiconductors", "design": {"channel": "SnSe", "contact": "1T-TaSe2", "face": null}, "system": "monolayer SnSe on 1T-TaSe₂", "channel": "SnSe", "contact": "1T-TaSe₂", "contact_structure": "1T", "contact_face": "(0001)", "method": "One unstrained sheet on a slab of the contact, relaxed in r²SCAN+rVV10 by our DFT code, with 0.1 eV of Gaussian smearing, from a structure that the learned potential PET-MAD had chosen and relaxed. The Fermi level and the electrostatic potential are from r²SCAN+rVV10 single points in our DFT code. The work of separation is from r²SCAN+rVV10 single points on the whole and its two parts, in our DFT code. The free sheet's HSE06 band edges, from our DFT code, with corrections for spin–orbit coupling and the k-mesh from r²SCAN+rVV10 in VASP 6.6.1 (our patched build), are placed by the electrostatic potential at the sheet's innermost atoms. The values are the cells' weighted mean. The contact's top face has distorted and its underside hasn't, so the change in the vacuum level is counted from that top face, with the sheet removed and the contact's atoms left in place. That face's work function is from a single point on each bare slab, in r²SCAN+rVV10 in our DFT code, and wasn't checked against experiment.", "check_against_measurements": {"summary": "Against published spectra of 18 monolayers on clean conductors (such as those of Bruix et al.), hole barriers were 0.20 eV off (root mean square, and 0.64 at worst), and the change from one channel to another 0.13 eV off, while three monolayer transistors' electron barriers (Xing et al. and Liu et al.) were 0.16 to 0.63 eV under the calculated ones. The change from one contact to another is much less sure: in those spectra it was 0.23 eV off, no better than predicting no change (0.20), and in devices, mostly of thicker flakes that were calculated as one sheet, it was 0.34 eV off against 0.42, a gain that rests on one laboratory's series, with only 5 of 14 large calculated changes measured at half their size or more. One more measured contact gave no result, as its relaxation didn't settle. A later comparison, with one spectrum each of MoSSe, WSSe, PtTe₂, phosphorene, arsenene and PbI₂ (such as that of Sakano et al.), was worse: their hole barriers were 0.38 eV off (0.73 for phosphorene), and a change of channel 0.41 eV, against 0.73 for predicting none. Beyond those, only the dichalcogenides of Mo and W, PtSe₂, InSe and GaSe were compared. The other properties, the metallic compounds and most of the other contacts weren't.", "properties": {"electron barrier": {"bar": "missed, with an error of 0.23 eV in a change of contact in spectra, against 0.20 for predicting no change, though it met the bar in devices and, over all the spectra, for a change of channel", "least_change_taken_as_resolved": "0.45 eV"}, "hole barrier": {"bar": "missed, with an error of 0.23 eV in a change of contact in spectra, against 0.20 for predicting no change, though it met the bar in devices and, over all the spectra, for a change of channel", "least_change_taken_as_resolved": "0.45 eV"}}, "failed": {"a barrier's change between two contacts, against spectra": "an error in a change of 0.23 eV, against a bar of 0.40 and 0.20 for predicting no change, though it beat that against devices"}}, "limits": "This is an ideal, clean and static contact to an undoped sheet, unlike a metal that is evaporated straight onto one. The free sheet's edges are moved rigidly, which leaves out the contact's screening of the gap and the mixing of their states. Barriers read from transistors can be far lower. Only pure Fe, Co and Ni have spin, and no charge density wave is looked for, though a contact's free top layer can relax into one. The sheet can shift one thin slab's work function by up to about 0.3 eV.", "definitions": "The electron barrier is the sheet's conduction edge less the Fermi level, and the hole barrier the Fermi level less its valence edge. The spacing is between the two facing planes of atoms. Each element of the sheet's lower face counts as a plane of its own, and the spacing is to the mean height of whichever lies lower. The work of separation parts the two without letting either relax.", "free_sheet": {"structure": "puckered", "lattice_A": [4.163, 4.5], "ionisation_energy_eV": 4.752, "electron_affinity_eV": 3.206}, "values": {"electron_barrier_eV": 1.45, "hole_barrier_eV": 0.095, "work_function_of_slab_underside_eV": 4.84, "work_function_of_bare_top_face_eV": 5.09, "vacuum_level_change_on_adding_sheet_eV": -0.345, "rigid_work_of_separation_J_per_m2": 0.385, "spacing_between_outer_planes_A": 3.128}, "cells": [{"contact_thickness": "2 layers", "contact_strains": [0.0146, -0.0131], "area_A2": 168.62, "weight": 1, "values": {"electron_barrier_eV": 1.45, "hole_barrier_eV": 0.095, "work_function_of_slab_underside_eV": 4.84, "work_function_of_bare_top_face_eV": 5.09, "vacuum_level_change_on_adding_sheet_eV": -0.345, "rigid_work_of_separation_J_per_m2": 0.385, "spacing_between_outer_planes_A": 3.128}, "largest_force_eV_per_A": 0.039, "structure_from_learned_potential": {"cell_A": [[-12.489, 0.0, 0.0], [-4.163, -13.501, 0.0], [0.0, 0.0, 29.883]], "symbols": ["Sn", "Sn", "Se", "Se", "Sn", "Sn", "Se", "Se", "Sn", "Sn", "Se", "Se", "Sn", "Sn", "Se", "Se", "Sn", "Sn", "Se", "Se", "Sn", "Sn", "Se", "Se", "Sn", "Sn", "Se", "Se", "Sn", "Sn", "Se", "Se", "Sn", "Sn", "Se", "Se", "Se", "Se", "Se", "Se", "Se", "Se", "Se", "Se", "Se", "Se", "Se", "Se", "Se", "Se", "Se", "Se", "Ta", "Ta", "Ta", "Ta", "Ta", "Ta", "Ta", "Ta", "Ta", "Ta", "Ta", "Ta", "Ta", "Ta", "Ta", "Ta", "Se", "Se", "Se", "Se", "Se", "Se", "Se", "Se", "Se", "Se", "Se", "Se", "Se", "Se", "Se", "Se", "Se", "Se", "Se", "Se", "Se", "Se", "Se", "Se", "Se", "Se", "Se", "Se", "Se", "Se", "Se", "Se", "Ta", "Ta", "Ta", "Ta", "Ta", "Ta", "Ta", "Ta", "Ta", "Ta", "Ta", "Ta", "Ta", "Ta", "Ta", "Ta", "Se", "Se", "Se", "Se", "Se", "Se", "Se", "Se", "Se", "Se", "Se", "Se", "Se", "Se", "Se", "Se"], "positions_A": [[-28.316, -21.526, 19.954], [-26.226, -19.26, 22.874], [-28.31, -21.139, 22.663], [-26.227, -18.928, 20.19], [-28.314, -17.051, 20.006], [-26.224, -14.762, 22.861], [-28.316, -16.633, 22.689], [-26.243, -14.404, 20.18], [-24.152, -21.525, 19.938], [-22.074, -19.25, 22.824], [-24.146, -21.14, 22.636], [-22.053, -18.91, 20.137], [-24.154, -17.063, 19.876], [-22.08, -14.76, 22.839], [-24.149, -16.644, 22.586], [-22.067, -14.427, 20.153], [-24.158, -12.542, 19.962], [-22.068, -10.252, 22.842], [-24.145, -12.136, 22.654], [-22.072, -9.892, 20.16], [-19.985, -21.56, 19.938], [-17.912, -19.27, 22.883], [-19.992, -21.144, 22.631], [-17.907, -18.91, 20.203], [-19.973, -17.018, 19.972], [-17.916, -14.741, 22.859], [-19.988, -16.637, 22.668], [-17.895, -14.412, 20.171], [-19.987, -12.554, 19.897], [-17.917, -10.26, 22.851], [-19.993, -12.141, 22.596], [-17.91, -9.914, 20.17], [-15.822, -12.522, 19.96], [-13.745, -10.257, 22.874], [-15.825, -12.139, 22.661], [-13.727, -9.923, 20.192], [-10.193, -2.54, 16.861], [-6.803, -1.606, 16.676], [-3.409, -0.863, 16.648], [0.13, 0.009, 16.675], [-11.195, -5.815, 16.866], [-7.775, -5.046, 16.565], [-4.349, -4.134, 16.711], [-0.972, -3.368, 16.937], [-12.138, -9.219, 16.703], [-8.826, -8.406, 16.646], [-5.284, -7.555, 16.727], [-1.945, -6.765, 16.693], [-13.248, -12.66, 16.686], [-9.925, -11.762, 16.851], [-6.468, -11.023, 16.595], [-3.082, -10.081, 16.903], [-9.986, -4.399, 15.093], [-6.261, -3.478, 15.09], [-2.631, -2.889, 15.107], [-12.115, -2.118, 15.101], [-10.857, -7.534, 15.071], [-7.15, -7.233, 15.145], [-3.68, -5.984, 15.119], [-13.033, -5.171, 15.095], [-11.82, -11.208, 15.074], [-8.57, -10.547, 15.088], [-4.844, -9.605, 15.098], [-14.093, -8.981, 15.097], [-8.956, -1.279, 15.086], [-5.444, -0.008, 15.044], [-5.935, -13.247, 15.144], [-15.045, -11.79, 15.073], [-8.267, -3.119, 13.502], [-4.796, -2.173, 13.55], [-1.435, -1.448, 13.333], [-10.676, -0.514, 13.504], [-9.203, -6.402, 13.569], [-5.838, -5.602, 13.602], [-2.439, -4.74, 13.328], [-11.643, -3.914, 13.27], [-10.342, -9.718, 13.509], [-6.911, -9.073, 13.495], [-3.498, -8.1, 13.534], [-12.726, -7.274, 13.489], [-11.496, -13.241, 13.461], [-7.93, -12.4, 13.483], [-4.595, -11.569, 13.504], [-13.631, -10.685, 13.272], [-10.148, -2.531, 10.259], [-6.765, -1.688, 10.259], [-3.383, -0.844, 10.259], [0.0, 0.0, 10.259], [-11.188, -5.907, 10.259], [-7.806, -5.063, 10.259], [-4.423, -4.219, 10.259], [-1.041, -3.375, 10.259], [-12.229, -9.282, 10.259], [-8.847, -8.438, 10.259], [-5.464, -7.594, 10.259], [-2.082, -6.75, 10.259], [-13.27, -12.657, 10.259], [-9.888, -11.813, 10.259], [-6.505, -10.969, 10.259], [-3.122, -10.126, 10.259], [-9.714, -4.5, 8.63], [-6.331, -3.656, 8.63], [-2.949, -2.813, 8.63], [-12.056, -1.969, 8.63], [-10.755, -7.875, 8.63], [-7.372, -7.032, 8.63], [-3.99, -6.188, 8.63], [-13.096, -5.344, 8.63], [-11.796, -11.251, 8.63], [-8.413, -10.407, 8.63], [-5.03, -9.563, 8.63], [-14.137, -8.719, 8.63], [-8.673, -1.125, 8.63], [-5.291, -0.281, 8.63], [-6.071, -12.938, 8.63], [-15.178, -12.094, 8.63], [-8.24, -3.094, 7.0], [-4.857, -2.25, 7.0], [-1.474, -1.406, 7.0], [-10.581, -0.562, 7.0], [-9.28, -6.469, 7.0], [-5.898, -5.625, 7.0], [-2.515, -4.782, 7.0], [-11.622, -3.938, 7.0], [-10.321, -9.844, 7.0], [-6.939, -9.0, 7.0], [-3.556, -8.157, 7.0], [-12.663, -7.313, 7.0], [-11.362, -13.22, 7.0], [-7.979, -12.376, 7.0], [-4.597, -11.532, 7.0], [-13.704, -10.688, 7.0]]}, "structure_after_dft": {"cell_A": [[-12.489, 0.0, 0.0], [-4.163, -13.501, 0.0], [0.0, 0.0, 29.883]], "symbols": ["Sn", "Sn", "Se", "Se", "Sn", "Sn", "Se", "Se", "Sn", "Sn", "Se", "Se", "Sn", "Sn", "Se", "Se", "Sn", "Sn", "Se", "Se", "Sn", "Sn", "Se", "Se", "Sn", "Sn", "Se", "Se", "Sn", "Sn", "Se", "Se", "Sn", "Sn", "Se", "Se", "Se", "Se", "Se", "Se", "Se", "Se", "Se", "Se", "Se", "Se", "Se", "Se", "Se", "Se", "Se", "Se", "Ta", "Ta", "Ta", "Ta", "Ta", "Ta", "Ta", "Ta", "Ta", "Ta", "Ta", "Ta", "Ta", "Ta", "Ta", "Ta", "Se", "Se", "Se", "Se", "Se", "Se", "Se", "Se", "Se", "Se", "Se", "Se", "Se", "Se", "Se", "Se", "Se", "Se", "Se", "Se", "Se", "Se", "Se", "Se", "Se", "Se", "Se", "Se", "Se", "Se", "Se", "Se", "Ta", "Ta", "Ta", "Ta", "Ta", "Ta", "Ta", "Ta", "Ta", "Ta", "Ta", "Ta", "Ta", "Ta", "Ta", "Ta", "Se", "Se", "Se", "Se", "Se", "Se", "Se", "Se", "Se", "Se", "Se", "Se", "Se", "Se", "Se", "Se"], "positions_A": [[-28.27, -21.568, 19.838], [-26.174, -19.321, 22.743], [-28.253, -21.209, 22.535], [-26.179, -18.987, 20.064], [-28.274, -17.087, 19.887], [-26.171, -14.83, 22.76], [-28.263, -16.695, 22.579], [-26.186, -14.458, 20.088], [-24.095, -21.56, 19.834], [-22.018, -19.314, 22.697], [-24.095, -21.2, 22.528], [-22.015, -18.961, 20.015], [-24.124, -17.099, 19.785], [-22.028, -14.83, 22.73], [-24.097, -16.712, 22.491], [-22.013, -14.477, 20.049], [-24.107, -12.576, 19.882], [-22.01, -10.31, 22.705], [-24.091, -12.193, 22.57], [-22.02, -9.953, 20.023], [-19.941, -21.593, 19.815], [-17.858, -19.344, 22.769], [-19.94, -21.207, 22.515], [-17.857, -18.968, 20.099], [-19.92, -17.059, 19.882], [-17.856, -14.805, 22.717], [-19.932, -16.703, 22.573], [-17.845, -14.468, 20.027], [-19.946, -12.594, 19.796], [-17.862, -10.323, 22.735], [-19.938, -12.203, 22.485], [-17.856, -9.969, 20.058], [-15.768, -12.556, 19.867], [-13.694, -10.313, 22.734], [-15.772, -12.204, 22.564], [-13.679, -9.974, 20.05], [-10.167, -2.514, 16.8], [-6.792, -1.608, 16.707], [-3.332, -0.842, 16.69], [0.14, -0.022, 16.652], [-11.172, -5.838, 16.797], [-7.786, -5.021, 16.516], [-4.351, -4.162, 16.682], [-1.024, -3.357, 16.966], [-12.164, -9.244, 16.642], [-8.818, -8.422, 16.59], [-5.318, -7.571, 16.701], [-1.931, -6.755, 16.638], [-13.28, -12.64, 16.794], [-9.928, -11.834, 16.735], [-6.47, -11.028, 16.605], [-3.125, -10.092, 16.925], [-9.952, -4.37, 15.044], [-6.245, -3.42, 15.088], [-2.669, -2.833, 15.104], [-12.164, -2.215, 15.088], [-10.825, -7.602, 15.024], [-7.146, -7.142, 15.095], [-3.715, -6.037, 15.084], [-13.013, -5.056, 15.075], [-11.964, -11.284, 15.073], [-8.538, -10.568, 15.066], [-4.853, -9.703, 15.087], [-14.196, -9.0, 15.084], [-8.917, -1.1, 15.068], [-5.258, -0.251, 15.058], [-5.871, -13.145, 15.103], [-15.036, -11.791, 15.077], [-8.247, -3.054, 13.506], [-4.757, -2.224, 13.45], [-1.426, -1.434, 13.321], [-10.685, -0.517, 13.501], [-9.215, -6.413, 13.519], [-5.827, -5.573, 13.551], [-2.444, -4.736, 13.339], [-11.607, -3.914, 13.211], [-10.354, -9.79, 13.517], [-6.897, -9.065, 13.498], [-3.538, -8.129, 13.505], [-12.74, -7.266, 13.524], [-11.403, -13.248, 13.507], [-7.929, -12.413, 13.453], [-4.561, -11.569, 13.414], [-13.632, -10.674, 13.24], [-10.148, -2.531, 10.372], [-6.765, -1.688, 10.372], [-3.383, -0.844, 10.372], [0.0, 0.0, 10.372], [-11.188, -5.907, 10.372], [-7.806, -5.063, 10.372], [-4.423, -4.219, 10.372], [-1.041, -3.375, 10.372], [-12.229, -9.282, 10.372], [-8.847, -8.438, 10.372], [-5.464, -7.594, 10.372], [-2.082, -6.75, 10.372], [-13.27, -12.657, 10.372], [-9.888, -11.813, 10.372], [-6.505, -10.969, 10.372], [-3.122, -10.126, 10.372], [-9.714, -4.5, 8.744], [-6.331, -3.656, 8.744], [-2.949, -2.813, 8.744], [-12.056, -1.969, 8.744], [-10.755, -7.875, 8.744], [-7.372, -7.032, 8.744], [-3.99, -6.188, 8.744], [-13.096, -5.344, 8.744], [-11.796, -11.251, 8.744], [-8.413, -10.407, 8.744], [-5.03, -9.563, 8.744], [-14.137, -8.719, 8.744], [-8.673, -1.125, 8.744], [-5.291, -0.281, 8.744], [-6.071, -12.938, 8.744], [-15.178, -12.094, 8.744], [-8.24, -3.094, 7.107], [-4.857, -2.25, 7.107], [-1.474, -1.406, 7.107], [-10.581, -0.562, 7.107], [-9.28, -6.469, 7.107], [-5.898, -5.625, 7.107], [-2.515, -4.782, 7.107], [-11.622, -3.938, 7.107], [-10.321, -9.844, 7.107], [-6.939, -9.0, 7.107], [-3.556, -8.157, 7.107], [-12.663, -7.313, 7.107], [-11.362, -13.22, 7.107], [-7.979, -12.376, 7.107], [-4.597, -11.532, 7.107], [-13.704, -10.688, 7.107]]}}], "notes_on_the_results": {"notes": ["the contact's top layer has distorted, by up to 0.31 Å, as in a charge density wave that fits this cell or by the sheet's pull, while the slab's bottom was held flat, so the barriers include any change that this makes in the contact", "in the slab's own method the sheet's valence edge lies at +0.00 eV from the Fermi level, so with 0.1 eV of smearing holes enter that band and hold the Fermi level there; the hole barrier uses HSE06's edge with its spin–orbit shift, which lies at −0.10 eV from that one"]}, "run_times": ["starting structure from the learned potential PET-MAD (132 atoms): 75 s on 16 vCPUs (Intel Xeon).", "r²SCAN+rVV10 relaxation in our DFT code (132 atoms): 2,555 s on 60 vCPUs (AMD EPYC).", "r²SCAN+rVV10 single point in our DFT code (132 atoms): 275 s on 60 vCPUs (Intel Xeon).", "r²SCAN+rVV10 single points on the whole and its two parts in our DFT code (132 atoms): 369 s on 60 vCPUs (AMD EPYC).", "single point in r²SCAN+rVV10, in our DFT code (96 atoms): 158 s on 32 vCPUs (Intel Xeon)."]}